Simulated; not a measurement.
{"fragment": "N2", "formula": "N2", "covered_by": "C2H5*, 5 in the cell, or 4.9 a nm²", "face": "Ru(0001)", "about": "Part of a network of reactions for the thermal atomic layer deposition of Ru on itself. The slab was cut from the crystal at rev-vdW-DF2's lattice (a = 2.711, c = 4.276 Å), and is 6.4 Å thick, with its lowest 50% of atoms held. In rev-vdW-DF2's tests of this slab with Cl, CO and an adatom, a finer k-mesh than the energies' moved an energy of adsorption by up to 0.01 eV (0.5%), a wider cell (where the site was the same) by 0.01 eV (0.6%), and more held layers by 0.07 eV (3.3%), where the percentages are of those energies' mean size.", "method": "Plane-wave PAW DFT in our DFT code. rev-vdW-DF2 made the structures and vibrations, from starts that learned potentials proposed, and r²SCAN+rVV10, optB88-vdW and RPBE are single points on those structures. optB88-vdW is close kin to rev-vdW-DF2, so their agreement shows little. RPBE has no dispersion, so it binds large fragments too weakly, to the slab and to each other. A star marks what is adsorbed. Energies are electronic, with no zero-point energy unless they say so. PET-MAD ran with D3 dispersion. The slab is Ru64, with its lowest 32 atoms held, in a cell of 1.02 nm² by 22.5 Å, with a dipole correction. Its k-mesh is 2×2 shifted for structures and 3×3 shifted for energies, which are extrapolated from a Gaussian smearing of 0.2 eV. Each energy had a search for lower electronic states. rev-vdW-DF2's also tested for a magnet, and the other methods have spin only where it found one. In a bond or a structure the slab's atoms are marked (s) and the layer's (l), and z is from the slab's highest atom under the layer alone. Atoms count as bonded within 1.22 times the sum of their covalent radii plus 0.1 Å, and hollows of different stacking aren't told apart. Wavenumbers are with the slab held still, so by the reduced mass the stretch of a bond to one of its atoms is too low, by up to about half where that atom is much the lighter. The layer is held still too, so the stretch of a heavy atom's bond to one of its light atoms can be several times too low. The layer's copies are spectators, and whatever the equation names is added to them. Every structure has that same count, which stay whole on the slab but are arranged anew, and its energy is taken against the layer alone, as its own search arranged it, which needn't be the lowest way. What is added can squeeze the spectators into the rest of a small cell, which can cost more than on a wide face at this coverage. Only a metal atom that is added, bare or in a complex, may bond to spectators, and not if one of its ligands is their like. Any other bond to one counts as another species, and so as another step. Whether such a layer would form, or last at a process's temperature, isn't tested here.", "the_layer_alone_in_rev-vdW-DF2": {"copies_by_their_bonds": {"C to 3 Ru; H to 1 Ru": 2, "C to 2 Ru": 1, "C to 3 Ru; H to 1 Ru (×2)": 1, "C to 1 Ru": 1}}, "known_errors": ["Against 9 binding energies of H, O and small molecules on Ru, Rh and Ir, derived from measurements, the mean absolute error was 0.33 eV (29% of the mean size) in rev-vdW-DF2, 0.49 (43%) in r²SCAN+rVV10, 0.33 (29%) in optB88-vdW and 0.29 (25%) in RPBE. In rev-vdW-DF2, all of them were too strong. RPBE's error is mostly that of NH₃ and two alkanes, which it binds too weakly or not at all. In rev-vdW-DF2, 7 differences between them of over 0.2 eV (0.61 on average) were 25% off, and 100% had the right sign. So rev-vdW-DF2 missed our pass mark (0.2 eV and 25%, with differences under 50% off and 85% right in sign). Trends between faces are barely tested. No measured case had a halogen, a precursor or a large ligand, or was on Mo or a compound.", "That check is of clean faces. Among spectators only two values were checked, water's binding among O on Ru and CO's barrier to burning among O on Rh (with 0.44 of a layer, against the measured 0.5), and the mean absolute error was 0.18 eV (20% of the mean size) in rev-vdW-DF2, 0.33 (37%) in r²SCAN+rVV10, 0.18 (21%) in optB88-vdW and 0.27 (30%) in RPBE. These are too few for a pass.", "A lower arrangement may exist. A fragment that is no step's reactant has seldom had such a start.", "Of 161 random states and tops on covered faces, a search twice as long from another seed found one lower by over 0.1 eV for 29 (18%), by 1.12 eV at most, and only a higher one for 25. It found one for 1 of the 2 that had none.", "In 14 random cases with no spin in the narrower cells, VASP's r²SCAN+rVV10 gave the saddles' heights over their two ends within 0.008 eV of this program's on average (1.0% of their mean size), and 0.04 eV at worst."], "search": "The learned potential PET-MAD relaxed 72 starts, and then 48 changes to the lowest. Another learned potential relaxed the lowest again. DFT relaxed 5 of the proposed structures.", "reaction": "N2(g) → N2*", "its_energy_eV": {"covered": {"rev-vdW-DF2": -0.78, "r²SCAN+rVV10": -0.92, "optB88-vdW": -0.8, "RPBE": -0.03, "range": "0.89 eV, 141% of their mean size (0.14 eV without RPBE)", "signs": "too near zero to tell"}, "clean": {"rev-vdW-DF2": -0.74, "r²SCAN+rVV10": -0.84, "optB88-vdW": -0.73, "RPBE": -0.31}}, "rise_from_the_clean_face_eV": {"rev-vdW-DF2": -0.04, "r²SCAN+rVV10": -0.08, "optB88-vdW": -0.07, "RPBE": 0.28, "range": "0.36 eV, 306% of their mean size (0.04 eV without RPBE)", "signs": "differ, but only by RPBE's"}, "in_rev-vdW-DF2": {"bonded": "N to 1 Ru", "bonded_on_the_clean_face": "N to 1 Ru", "bonds_to_the_slab_Å": {"N2–Ru(s)": [1.93]}, "own_bonds_Å": {"N1–N2": 1.13}, "bader_charge_e": -0.36, "bader_charges_e": {"N1": -0.06, "N2": -0.3}, "work_function_eV": {"the_layer_alone": 3.69, "with_it": 3.88}, "wavenumbers_cm-1": "91 111 360 376 387 2040", "to_the_nearest_spectators_Å": ["N2–H(l) 2.58", "N1–H(l) 2.64", "N1–H(l) 2.69"], "structure_Å": "N1 0.00 0.00 3.10; N2 0.13 0.06 1.97; Ru(s) 0.27 0.12 0.05; H(l) 0.66 -2.41 2.47; H(l) 2.55 -0.67 3.06; H(l) 0.79 2.54 3.51"}, "run_times": ["a search for a fragment's layers with the learned potential PET-MAD (141 atoms): 2,943 s on 16 vCPUs (AMD EPYC).", "anneals by molecular dynamics, and relaxations with a learned potential, and not DFT (99 atoms): 108 s on one shared H100.", "relaxations with a learned potential, and not DFT, 2 runs (99 to 101 atoms): 1 to 2 s each on one shared H100.", "rev-vdW-DF2 relaxation of a slab in our DFT code, 10 runs (99 to 101 atoms): 84 to 173 s each on 16 vCPUs (AMD EPYC, Intel Xeon).", "rev-vdW-DF2 single point on a slab in our DFT code, with a search for lower electronic states, 4 runs (99 to 101 atoms): 37 to 384 s each on 16 vCPUs (AMD EPYC, Intel Xeon).", "a search for a fragment's poses with the learned potential PET-MAD (66 atoms): 91 s on 16 vCPUs (AMD EPYC).", "a search for a fragment's poses among spectators with the learned potential PET-MAD (101 atoms): 810 s on 16 vCPUs (Intel Xeon).", "r²SCAN+rVV10 single point on a slab in our DFT code, with a search for lower electronic states, 2 runs (99 to 101 atoms): 126 to 460 s each on 16 vCPUs (AMD EPYC, Intel Xeon).", "optB88-vdW single point on a slab in our DFT code, with a search for lower electronic states, 2 runs (99 to 101 atoms): 80 to 96 s each on 16 vCPUs (Intel Xeon).", "RPBE single point on a slab in our DFT code, with a search for lower electronic states, 2 runs (99 to 101 atoms): 60 to 62 s each on 16 vCPUs (Intel Xeon).", "rev-vdW-DF2 force constants of an adsorbate by finite differences in our DFT code (101 atoms): 396 s on 16 vCPUs (Intel Xeon)."]}